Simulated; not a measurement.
{"step": "Pt(MeCp)(CH3)3* → Pt(MeCp)(CH2)(CH3)2* + H*", "abbreviations": {"MeCp": "methylcyclopentadienyl, C6H7"}, "face": "Pt(111)", "about": "Part of a network of reactions for the thermal atomic layer deposition of Pt on itself. The slab was cut from the crystal at rev-vdW-DF2's lattice (a = 3.954 Å), and is 6.8 Å thick, with its lowest 50% of atoms held. In rev-vdW-DF2's tests of this slab with Cl, CO and an adatom, a finer k-mesh than the energies' moved an energy of adsorption by up to 0.02 eV (1.5%), a wider cell (where the site was the same) by 0.03 eV (1.7%), and more held layers by 0.04 eV (2.7%), where the percentages are of those energies' mean size.", "method": "Plane-wave PAW DFT in our DFT code. rev-vdW-DF2 made the structures and vibrations, from starts that learned potentials proposed, and r²SCAN+rVV10, optB88-vdW and RPBE are single points on those structures. optB88-vdW is close kin to rev-vdW-DF2, so their agreement shows little, and RPBE has no dispersion, so it binds large fragments too weakly. A star marks what is adsorbed. Each fragment is alone in its cell on a clean face, where a film that grows is crowded and rough. Energies are electronic, with no zero-point energy unless they say so. The slab is Pt100, with its lowest 50 atoms held, in a cell of 1.69 nm² by 27.5 Å, with a dipole correction. Its k-mesh is 2×2 shifted for structures and 2×2 shifted for energies, which are extrapolated from a Gaussian smearing of 0.2 eV. Each energy had a search for lower electronic states. rev-vdW-DF2's also tested for a magnet, and the other methods have spin only where it found one. Wavenumbers are with the slab held still, so by the reduced mass the stretch of a bond to one of its atoms is too low, by up to about half where that atom is much the lighter. Reactants and products are each at their lowest found, and apart, from runs that aren't among those timed here. For a metal complex that any cycle doses, a whole silane, H2, O2, O3 and N2O, that is only among the forms in which it lands from the gas. Free molecules and solids were relaxed in rev-vdW-DF2 too, in cells and meshes of their own, and each method has one cutoff for them and the slab. Atoms count as bonded within 1.22 times the sum of their covalent radii plus 0.1 Å, and hollows of different stacking aren't told apart.", "search": "The learned potential PET-MAD began 18 scans and 40 guesses with the bonds half made, and refined the lowest, which it also tried at 24 other places. Another learned potential climbed from 32 copies of the lowest tops. DFT tried 3 of the lowest paths, and a lower one may exist. Moves between sites and conformers are taken to be faster than the step. One calculator jumped between all these structures, which is the likely cause of any warning on its trajectory's energy.", "known_errors": ["Against 15 barriers of small molecules on Ru, Rh, Ir and NiAl, derived from measurements (three are those of functionals that match molecular beams, one of them RPBE), the mean absolute error was 0.41 eV (46% of the mean size) in rev-vdW-DF2, 0.50 (55%) in r²SCAN+rVV10, 0.35 (39%) in optB88-vdW and 0.16 (18%) in RPBE. On average rev-vdW-DF2 put the 7 from the gas 0.56 eV (77%) too low, the 5 splittings on the surface 0.29 eV (31%) too low and the 3 recombinations 0.28 eV (22%) too high. In rev-vdW-DF2, 29 differences between them of over 0.2 eV (0.87 on average) were 58% off, and 86% had the right sign. So rev-vdW-DF2 missed our pass mark (0.2 eV and 25%, with differences under 50% off and 85% right in sign). RPBE met it. Trends between faces are barely tested. No measured case had a halogen, a precursor or a large ligand, or was on Mo or a silicide.", "In all 26 whole reactions that were checked against tabulated enthalpies (of metal halides, carbonyls and RuO₄), all four methods put the way from the gaseous precursor to the film too far uphill, by a mean 1.6 to 1.9 eV a molecule (47% to 57% of the mean size). Their spread doesn't show this error, and how it's shared among the steps is unknown.", "A random 162 steps were searched again on PET-MAD alone, about three times as hard and from another seed. In rev-vdW-DF2 its top was over 0.1 eV lower (about 14% of a typical barrier) in 24, and that much higher in 11. Only 10 of the lower ones were converged saddles that lead to the products, and those were at most 0.5 eV lower.", "As a test of the program alone, VASP made r²SCAN+rVV10 single points on the same structures for 1099 steps of smaller fragments without spin. Its barriers differed from our DFT code's by a mean 0.004 eV (0.6% of their mean size), and by at most 0.03."], "outcome": "The top is a saddle that was converged on DFT's forces, with a negative curvature along its mode. DFT relaxations from its two sides gave the structures before and after it. Those could stop at 0.05 eV/Å, so either may be a shelf and no true minimum.", "top_above_the_reactants_eV": {"rev-vdW-DF2": 0.91, "r²SCAN+rVV10": 0.99, "optB88-vdW": 0.88, "RPBE": 0.78, "range": "0.21 eV, 24% of their mean size (0.11 eV without RPBE)"}, "top_above_the_free_molecule_eV": {"rev-vdW-DF2": -0.55, "r²SCAN+rVV10": -0.88, "optB88-vdW": -0.61, "RPBE": 1.03, "range": "1.91 eV, 249% of their mean size (0.33 eV without RPBE)", "signs": "differ, but only by RPBE's"}, "reaction_energy_eV": {"rev-vdW-DF2": -1.52, "r²SCAN+rVV10": -1.83, "optB88-vdW": -1.38, "RPBE": -0.49, "range": "1.34 eV, 103% of their mean size (0.45 eV without RPBE)", "signs": "agree"}, "rates": {"about": "By transition-state theory, at kT/h over the highest in free energy of the top and the two sides, with no tunnelling, diffusion or count of equivalent paths. Where two fragments meet, a constant is per site, and is to be multiplied by both coverages. The adsorbate's atoms vibrate harmonically on a rigid slab, with imaginary modes and those under 50 cm⁻¹ raised to that, which understates the entropy of what is loosely bound.", "°C": [200, 300, 400], "forward": {"rev-vdW-DF2_zero_point_change_to_the_top_eV": -0.1, "rev-vdW-DF2_prefactor_over_the_top_at_300_°C_per_s": "5.1e+12", "log10_rate_constant_per_s": {"rev-vdW-DF2": [4.0, 5.6, 6.7], "r²SCAN+rVV10": [3.3, 4.9, 6.1], "optB88-vdW": [4.4, 5.9, 6.9], "RPBE": [5.5, 6.8, 7.7], "range": [2.2, 1.9, 1.6], "range_without_RPBE": [1.1, 1.0, 0.8]}}, "backward": {"rev-vdW-DF2_zero_point_change_to_the_top_eV": 0.02, "rev-vdW-DF2_prefactor_over_the_top_at_300_°C_per_s": "4.3e+14", "log10_rate_constant_per_s": {"rev-vdW-DF2": [-11.6, -6.9, -3.6], "r²SCAN+rVV10": [-15.6, -10.3, -6.5], "optB88-vdW": [-9.7, -5.3, -2.3], "RPBE": [0.9, 3.4, 5.1], "range": [16.5, 13.7, 11.6], "range_without_RPBE": [5.9, 5.0, 4.2]}}, "from_the_gas": {"about": "Of an ideal gas that is trapped at every collision, and then either leaves or takes this step, on 15 sites a nm².", "collisions_per_site_and_s_at_10_Pa": [4500.0, 4100.0, 3800.0], "log10_chance_per_collision": {"rev-vdW-DF2": [-0.1, -0.6, -1.2], "r²SCAN+rVV10": [0.0, 0.0, 0.0], "optB88-vdW": [0.0, -0.3, -0.8], "RPBE": [-16.1, -14.3, -13.0], "range": [16.1, 14.3, 13.0], "range_without_RPBE": [0.1, 0.6, 1.2]}}}, "in_rev-vdW-DF2": {"apart": {"Pt(MeCp)(CH3)3*": "C to 1 Pt (×3)", "Pt(MeCp)(CH2)(CH3)2*": "Pt to 3 Pt; C to 1 Pt (×5)", "H*": "H to 3 Pt"}, "along_the_path": {"before": {"eV_against_the_top_on_the_structures_mesh": -0.42, "parting_C10–H13_Å": 1.15, "bonded": "H to 1 Pt"}, "top": {"eV_against_the_top_on_the_structures_mesh": 0.0, "parting_C10–H13_Å": 1.63, "bonded": "C to 1 Pt; H to 1 Pt"}, "after": {"eV_against_the_top_on_the_structures_mesh": -0.43, "parting_C10–H13_Å": 2.6, "bonded": "C to 1 Pt; H to 2 Pt"}}, "at_the_top": {"bonds_to_the_slab_Å": {"C10–Pt(s)": [2.2], "H13–Pt(s)": [1.65]}, "own_bonds_Å": {"Pt1–C2": 2.09, "Pt1–C6": 2.08, "Pt1–C10": 2.07, "Pt1–C18": 2.38, "C14–C18": 1.49, "Pt1–C19": 2.32, "C18–C19": 1.42, "Pt1–C21": 2.28, "C19–C21": 1.44, "Pt1–C23": 2.32, "C21–C23": 1.43, "Pt1–C25": 2.36, "C18–C25": 1.44, "C23–C25": 1.42}, "bader_charge_e": 0.39, "bader_charges_e": {"Pt1": 0.5, "C2": -0.08, "C6": -0.1, "C10": -0.2, "C14": 0.03, "C18": -0.06, "C19": -0.08, "C21": -0.1, "C23": -0.07, "C25": -0.1}, "work_function_eV": {"clean": 5.94, "with_it": 4.79}, "d_band_centre_of_the_bonded_atoms_when_clean_eV": -2.17, "largest_move_of_a_slab_atom_Å": 0.2, "wavenumbers_cm-1": "944i 20 26 39 52 62 80 115 123 141 153 166 188 203 218 252 254 283 323 332 386 417 505 526 537 564 577 618 688 786 791 812 825 835 842 849 861 891 911 950 960 1007 1010 1013 1031 1041 1198 1216 1218 1229 1300 1320 1347 1367 1380 1383 1399 1417 1418 1428 1433 1471 1608 2879 2904 2939 2950 2965 2975 3017 3020 3039 3041 3050 3058 3132 3137 3155", "structure_Å": "Pt1 0.00 0.00 3.81; C2 0.57 1.68 4.91; H3 0.98 1.32 5.87; H4 -0.32 2.30 5.09; H5 1.33 2.26 4.38; C6 2.01 0.02 3.25; H7 2.21 -0.89 2.67; H8 2.22 0.91 2.62; H9 2.64 0.05 4.14; C10 -0.48 1.43 2.39; H11 0.18 2.31 2.46; H12 -1.54 1.68 2.51; H13 0.08 0.23 1.43; C14 -3.43 -0.39 3.70; H15 -3.74 0.44 4.35; H16 -3.37 -0.01 2.66; H17 -4.23 -1.14 3.71; C18 -2.14 -0.98 4.15; C19 -1.49 -0.79 5.40; H20 -1.85 -0.14 6.19; C21 -0.28 -1.57 5.43; H22 0.41 -1.66 6.26; C23 -0.20 -2.28 4.18; H24 0.59 -2.96 3.88; C25 -1.33 -1.91 3.40; H26 -1.56 -2.29 2.40; Pt(s) -0.49 1.19 0.20"}}, "notes": ["Pt(MeCp)(CH3)3* is taken as it lands from the gas, with no full bond from its Pt to the slab. A form with one may be much lower, and may be the one in which it lands on another face.", "Whatever has over nine atoms other than H is in a wider cell than the rest. Each energy is taken against its own cell's clean slab.", "In RPBE the reactant lies above the free molecule at this structure, so that method's rates here mean little."], "doubts": ["Some of these results are doubtful; see the notes after them."], "notes_on_the_results": {"doubts": ["Pt(MeCp)(CH2)(CH3)2* has a ring that lies on the slab, and holds its Pt by only one carbon, so it's well on the way to splitting."]}, "run_times": ["a search for a fragment's poses with the learned potential PET-MAD (126 atoms): 1,282 s on 16 vCPUs (Intel Xeon).", "a search for a step's saddles with the learned potential PET-MAD (126 atoms): 4,093 s on 16 vCPUs (Intel Xeon).", "rev-vdW-DF2 search for a saddle and its ends in our DFT code, with the learned potential PET-MAD choosing the steps, 2 runs (126 atoms): 1,783 to 5,200 s each on 16 vCPUs (AMD EPYC, Intel Xeon).", "rev-vdW-DF2 relaxation of a slab in our DFT code (100 atoms): 124 s on 16 vCPUs (Intel Xeon).", "rev-vdW-DF2 single point on a slab in our DFT code, with a search for lower electronic states, 3 runs (100 to 126 atoms): 143 to 1,946 s each on 16 vCPUs (AMD EPYC, Intel Xeon).", "r²SCAN+rVV10 single point on a slab in our DFT code, with a search for lower electronic states, 2 runs (100 to 126 atoms): 306 to 334 s each on 16 vCPUs (AMD EPYC).", "optB88-vdW single point on a slab in our DFT code, with a search for lower electronic states, 2 runs (100 to 126 atoms): 60 to 321 s each on 16 vCPUs (AMD EPYC, Intel Xeon).", "RPBE single point on a slab in our DFT code, with a search for lower electronic states, 2 runs (100 to 126 atoms): 105 to 179 s each on 16 vCPUs (AMD EPYC, Intel Xeon).", "searches for saddles and their ends with a learned potential, and not DFT (126 atoms): 24 s on one shared H100.", "rev-vdW-DF2 force constants of an adsorbate by finite differences in our DFT code, 5 runs (126 atoms): 1,015 to 2,237 s each on 16 vCPUs (AMD EPYC, Intel Xeon)."]}